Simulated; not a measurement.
{"property": "binding energies and charge levels of a defect pair", "host": "α-Al₂O₃", "formula": "Al2O3", "space_group": "R-3c", "defect": "C on a site of Al next to Si on a site of Al", "symbol": "C_Al–Si_Al", "method": "The defects' values and the gaps are calculated by DFT, and not measured. The main ones are the hybrid HSE06's, with PBE0's and r²SCAN's beside them where those were obtained. The program is the DFT code, a plane-wave PAW code, at 420 eV, with one mean-value k-point in each supercell. In every functional the cell is held at r²SCAN's lattice, and the host's sites and the distances between them are r²SCAN's. At each charge r²SCAN relaxed many starts in the small cell (sites, bonds made or broken, spins and random moves), and the best of those in the main cell. HSE06 then relaxed the best few at the charges that might be stable, with further starts where a carrier might settle on one atom. PBE0, whose gap is wider, relaxed HSE06's lowest states again. Charged cells have Kumagai and Oba's correction (Phys. Rev. B 89, 195205), by our own code, with the static permittivity. Band edges are the perfect crystal's in the same functional, a hybrid's from a coarse mesh plus r²SCAN's change to a fine one, and they aren't shifted to the measured gap. As a check of the size, r²SCAN's lowest structures were relaxed again in the large cell. There is no spin–orbit coupling, dispersion term or vibrational energy. Each run's spin is collinear and fixed. Open shells with no net spin were tried only on dangling bonds in a covalent crystal, or where some moments had turned over by themselves. Holes on separate anions were mostly tried only with parallel spins, so their net spin is undecided.", "known_error": "Against 60 measured levels of pairs, most of them in Si and none a deep one in an oxide, this method's HSE06 missed by 0.09 eV on average and by at most 0.42, so close levels or spins may be in the wrong order, and 14 of the 60 came out metastable or at or beyond a band's edge. Against 18 measured binding energies HSE06 missed by 0.21 eV on average and by at most 0.74, nearly always binding too strongly. Other functionals' values weren't checked against measurements. Levels in wide-gap oxides and nitrides are probably less sure, since they move with the share of exact exchange. The large cell moved about 95% of r²SCAN's levels and bindings by 0.09 eV or less, though it tends to move a layered host's further. Searching 61 defects again, with three times the random moves, found a lower state in HSE06 for 5 of them, by 0.2 to 0.5 eV, and at 7 of 183 stable charges.", "definitions": "The two parts are nearest neighbours of their kinds of site, except where an atom has left its site and joins them, and an interstitial lies beside its partner or on an atom beside it. A binding energy is the separate parts' energy less the pair's, so it's positive where they attract. At a fixed charge the parts share it in the cheapest way that their counted states allow, which may leave a hole (h⁺) or an electron (e⁻) to the crystal. At a given Fermi level each has its own stable charge, and electrons come and go at that level. A neutral defect is the lowest of its neutral state and its charged ones with their carriers given to the crystal, at the band's edge or self-trapped. Each charge has the lowest sites, shape and spin that were found for it, so a level may join states on unlike sites. Levels are thermodynamic. Stable charges, structures and unlabelled values are HSE06's. A level at or just beyond an edge is of a localised state, and may lie inside the real gap, above all where HSE06's is too narrow. Another functional's values are for the same charges, from its own valence band, and may lie outside its own gap. They're left out where no such state was obtained in it, or its lowest isn't counted. A state isn't counted if a carrier has over 30% of its weight spread on the far half of the atoms, so shallow, hydrogen-like levels are missing, and such a donor or acceptor shows as charged across the gap. Nor is one in which the host breaks down at an extreme charge, by joining its anions with more holes than the parts bring or by further atoms leaving their sites, though most that have a milder charge's shape do count, as do most pairs with v_O at +2. Such states weren't searched in full. A state's energy is its cell's less the perfect cell's, with its electrons exchanged at the valence band's top and no reservoir for its atoms. Its nearest atoms are in Å from its middle. An atom's moment is the spin in its share of the cell, which can be a neighbour's dangling bond's. A small v is a vacancy.", "notes_with_values_in_HSE06_unless_they_name_another_method": ["Some of these results are doubtful; see the notes after them."], "band_gap_eV": {"HSE06": 8.11, "PBE0": 8.86, "r2SCAN": 7.14}, "binding_energies": {"at_fixed_charge": [{"reaction": "C_Al(+2) + Si_Al(+1) → C_Al–Si_Al(+3)", "binding_eV": {"HSE06": -0.13, "PBE0": -0.13, "r2SCAN": -0.13, "r2SCAN_in_the_large_cell": -0.14}}, {"reaction": "C_Al(+1) + Si_Al(+1) → C_Al–Si_Al(+2)", "binding_eV": {"HSE06": 0.4, "PBE0": 0.39, "r2SCAN": 0.41, "r2SCAN_in_the_large_cell": 0.42}}, {"reaction": "C_Al(0) + Si_Al(+1) → C_Al–Si_Al(+1)", "binding_eV": {"HSE06": 0.76, "PBE0": 0.76, "r2SCAN": 0.74, "r2SCAN_in_the_large_cell": 0.75}}, {"reaction": "C_Al(-1) + Si_Al(+1) → C_Al–Si_Al(0)", "binding_eV": {"HSE06": 1.06, "PBE0": 1.06, "r2SCAN": 1.08, "r2SCAN_in_the_large_cell": 1.08}}, {"reaction": "C_Al(-2) + Si_Al(+1) → C_Al–Si_Al(-1)", "binding_eV": {"HSE06": 1.69, "PBE0": 1.69, "r2SCAN": 1.64, "r2SCAN_in_the_large_cell": 1.64}}, {"reaction": "C_Al(-3) + Si_Al(+1) → C_Al–Si_Al(-2)", "binding_eV": {"HSE06": 1.92, "PBE0": 1.91, "r2SCAN": 1.94, "r2SCAN_in_the_large_cell": 2.0}}, {"reaction": "C_Al(-3) + Si_Al(0) → C_Al–Si_Al(-3)", "doubt": "Undecided, since in HSE06 it would move by +0.3 eV with the rearranged states that aren't counted.", "binding_eV": {"HSE06": 3.58, "r2SCAN": 3.45}}, {"reaction": "C_Al(-3) + Si_Al(-1) → C_Al–Si_Al(-4)", "doubt": "Undecided, since in HSE06 it would move by +1.3 eV with the rearranged states that aren't counted.", "binding_eV": {"HSE06": 2.95, "PBE0": 2.95, "r2SCAN": 2.9, "r2SCAN_in_the_large_cell": 2.99}}], "by_fermi_level_in_HSE06": [{"fermi_level": "the valence band's top", "reaction": "C_Al(+3) + Si_Al(+1) + e⁻ → C_Al–Si_Al(+3)", "binding_eV": {"HSE06": -0.38}}, {"fermi_level": "mid-gap", "reaction": "C_Al(+1) + Si_Al(+1) → C_Al–Si_Al(+2)", "binding_eV": {"HSE06": 0.4}}, {"fermi_level": "the conduction band's bottom", "reaction": "C_Al(-3) + Si_Al(-3) → C_Al–Si_Al(-4) + 2 e⁻", "doubt": "Undecided, since in HSE06 it would move by +1.3 eV with the rearranged states that aren't counted.", "binding_eV": {"HSE06": 2.37}}], "between_neutral_defects_in_HSE06": {"binding_eV": {"HSE06": 3.69}, "with_their_carriers_in_the_crystal": []}}, "stable_charges_in_HSE06": [3, 2, 1, 0, -1, -2, -3, -4], "charge_transition_levels": [{"transition": "(+3/+2)", "above_valence_band_eV": {"HSE06": 0.08, "PBE0": 0.46, "r2SCAN": -0.54, "r2SCAN_in_the_large_cell": -0.53}, "below_conduction_band_in_HSE06_eV": 8.03}, {"transition": "(+2/+1)", "above_valence_band_eV": {"HSE06": 4.38, "PBE0": 4.77, "r2SCAN": 3.46, "r2SCAN_in_the_large_cell": 3.43}, "below_conduction_band_in_HSE06_eV": 3.72}, {"transition": "(+1/0)", "above_valence_band_eV": {"HSE06": 4.73, "PBE0": 5.12, "r2SCAN": 3.96, "r2SCAN_in_the_large_cell": 3.97}, "below_conduction_band_in_HSE06_eV": 3.38}, {"transition": "(0/-1)", "above_valence_band_eV": {"HSE06": 5.59, "PBE0": 5.97, "r2SCAN": 4.7, "r2SCAN_in_the_large_cell": 4.69}, "below_conduction_band_in_HSE06_eV": 2.51}, {"transition": "(-1/-2)", "above_valence_band_eV": {"HSE06": 5.72, "PBE0": 6.12, "r2SCAN": 4.86, "r2SCAN_in_the_large_cell": 4.8}, "below_conduction_band_in_HSE06_eV": 2.38}, {"transition": "(-2/-3)", "above_valence_band_eV": {"HSE06": 6.0, "PBE0": 6.38, "r2SCAN": 5.27, "r2SCAN_in_the_large_cell": 5.27}, "below_conduction_band_in_HSE06_eV": 2.11}, {"transition": "(-3/-4)", "above_valence_band_eV": {"HSE06": 7.06, "PBE0": 7.44, "r2SCAN": 6.34, "r2SCAN_in_the_large_cell": 6.31}, "below_conduction_band_in_HSE06_eV": 1.05}], "parts_alone": {"C_Al": {"stable_charges_in_HSE06": [3, 2, 1, 0, -1, -3], "charge_transition_levels": [{"transition": "(+3/+2)", "above_valence_band_eV": {"HSE06": 0.26, "PBE0": 0.63, "r2SCAN": -0.33, "r2SCAN_in_the_large_cell": -0.34}, "below_conduction_band_in_HSE06_eV": 7.85}, {"transition": "(+2/+1)", "above_valence_band_eV": {"HSE06": 0.6, "PBE0": 0.98, "r2SCAN": 0.0, "r2SCAN_in_the_large_cell": 0.03}, "below_conduction_band_in_HSE06_eV": 7.51}, {"transition": "(+1/0)", "above_valence_band_eV": {"HSE06": 4.75, "PBE0": 5.13, "r2SCAN": 3.79, "r2SCAN_in_the_large_cell": 3.77}, "below_conduction_band_in_HSE06_eV": 3.36}, {"transition": "(0/-1)", "above_valence_band_eV": {"HSE06": 5.03, "PBE0": 5.42, "r2SCAN": 4.3, "r2SCAN_in_the_large_cell": 4.29}, "below_conduction_band_in_HSE06_eV": 3.08}, {"transition": "(-1/-3)", "above_valence_band_eV": {"HSE06": 6.09, "PBE0": 6.47, "r2SCAN": 5.21, "r2SCAN_in_the_large_cell": 5.21}, "below_conduction_band_in_HSE06_eV": 2.02}], "levels_of_metastable_charges_between": [{"transition": "(-1/-2)", "above_valence_band_eV": {"HSE06": 6.22, "PBE0": 6.6, "r2SCAN": 5.25, "r2SCAN_in_the_large_cell": 5.25}, "below_conduction_band_in_HSE06_eV": 1.89}, {"transition": "(-2/-3)", "above_valence_band_eV": {"HSE06": 5.96, "PBE0": 6.34, "r2SCAN": 5.16, "r2SCAN_in_the_large_cell": 5.16}, "below_conduction_band_in_HSE06_eV": 2.15}]}, "Si_Al": {"stable_charges_in_HSE06": [1, -1, -2, -3], "charge_transition_levels": [{"transition": "(+1/-1)", "above_valence_band_eV": {"HSE06": 7.04, "PBE0": 7.43, "r2SCAN": 6.29, "r2SCAN_in_the_large_cell": 6.29}, "below_conduction_band_in_HSE06_eV": 1.06}, {"transition": "(-1/-2)", "above_valence_band_eV": {"HSE06": 7.74, "PBE0": 8.12, "r2SCAN": 6.89, "r2SCAN_in_the_large_cell": 6.83}, "below_conduction_band_in_HSE06_eV": 0.37}, {"transition": "(-2/-3)", "above_valence_band_eV": {"HSE06": 7.89, "PBE0": 8.27, "r2SCAN": 7.28, "r2SCAN_in_the_large_cell": 7.34}, "below_conduction_band_in_HSE06_eV": 0.22}], "levels_of_metastable_charges_between": [{"transition": "(+1/0)", "above_valence_band_eV": {"HSE06": 7.66, "r2SCAN": 6.78}, "below_conduction_band_in_HSE06_eV": 0.45}, {"transition": "(0/-1)", "above_valence_band_eV": {"HSE06": 6.43, "r2SCAN": 5.79}, "below_conduction_band_in_HSE06_eV": 1.68}]}}, "states": [{"method": "HSE06", "charge": 5, "stable_for_fermi_levels_eV": null, "net_spin_μB": 3, "structure": "One C lies 0.73 Å from a 6-fold site of Al, with 3 O at 1.29 Å. One Si lies on a 6-fold site of Al, with 5 O at 1.66 to 1.87 Å. Those two atoms are 3.25 Å apart. Its largest moments, in μB, are 0.75 on O, 0.73 on O, 0.66 on O, 0.30 on O and 0.21 on O.", "energy_eV": {"HSE06": 192.072}, "of_which_Kumagai_Oba_correction_eV": 3.711}, {"method": "HSE06", "charge": 4, "stable_for_fermi_levels_eV": null, "net_spin_μB": 2, "structure": "One C lies 0.78 Å from a 6-fold site of Al, with 3 O at 1.29 Å. One Si lies on a 6-fold site of Al, with 6 O at 1.72 to 1.88 Å. Those two atoms are 4.10 Å apart. Its largest moments, in μB, are 0.75 on O, 0.69 on O and 0.25 on O.", "energy_eV": {"HSE06": 191.061}, "of_which_Kumagai_Oba_correction_eV": 2.346}, {"method": "HSE06", "charge": 3, "stable_for_fermi_levels_eV": [0.0, 0.08], "net_spin_μB": 1, "structure": "One C lies 0.82 Å from a 6-fold site of Al, with 3 O at 1.29 Å. One Si lies on a 6-fold site of Al, with 6 O at 1.70 to 1.88 Å. Those two atoms are 4.12 Å apart. Its largest moments, in μB, are 0.72 on O and 0.20 on O.", "energy_eV": {"HSE06": 190.899}, "of_which_Kumagai_Oba_correction_eV": 1.282, "nearest_atoms": ["C 1.19 -0.67 1.54", "Si -1.19 0.67 -1.54", "O 0.54 -1.78 1.56", "O 2.48 -0.67 1.54", "O 0.55 0.45 1.53", "O -0.39 -0.61 -0.78", "O -2.75 0.60 -0.68", "O -0.46 2.04 -0.64", "O -1.89 1.91 -2.72", "O 0.22 0.69 -2.75", "O -1.92 -0.53 -2.78", "O 1.97 0.74 -0.82", "O 2.81 1.95 -2.73"], "next_state_found": {"method": "HSE06", "higher_by_eV": {"HSE06": 0.13}, "net_spin_μB": 1, "structure": "One C lies 0.83 Å from a 6-fold site of Al, with 3 O at 1.29 Å. One Si lies on a 6-fold site of Al, with 6 O at 1.75 to 1.96 Å. Those two atoms are 3.42 Å apart. Its largest moments, in μB, are 0.75 on O."}}, {"method": "HSE06", "charge": 2, "stable_for_fermi_levels_eV": [0.08, 4.38], "net_spin_μB": 0, "structure": "One C lies 0.86 Å from a 6-fold site of Al, with 3 O at 1.29 Å. One Si lies on a 6-fold site of Al, with 6 O at 1.78 to 1.85 Å. Those two atoms are 3.34 Å apart.", "energy_eV": {"HSE06": 190.978}, "of_which_Kumagai_Oba_correction_eV": 0.554, "nearest_atoms": ["C 0.00 0.00 1.67", "Si 0.00 0.00 -1.67", "O 0.64 1.12 1.69", "O -1.29 -0.01 1.69", "O 0.65 -1.11 1.69", "O 1.47 -0.02 -0.67", "O -0.75 -1.27 -0.67", "O -0.72 1.29 -0.67", "O 0.87 1.30 -2.66", "O 0.70 -1.40 -2.66", "O -1.56 0.10 -2.66"], "next_state_found": {"method": "HSE06", "higher_by_eV": {"HSE06": 0.18}, "net_spin_μB": 0, "structure": "One C lies 0.86 Å from a 6-fold site of Al, with 3 O at 1.29 Å. One Si lies on a 6-fold site of Al, with 6 O at 1.69 to 1.88 Å. Those two atoms are 4.15 Å apart."}}, {"method": "HSE06", "charge": 1, "stable_for_fermi_levels_eV": [4.38, 4.73], "net_spin_μB": 1, "structure": "One C lies between the sites, with 3 O at 1.38 Å. One Si lies on a 6-fold site of Al, with 6 O at 1.76 to 1.86 Å. A 6-fold site of Al is empty, 1.11 Å from the C and 2.47 Å from the Si. Those two atoms are 3.58 Å apart. Its largest moments, in μB, are 0.66 on C.", "energy_eV": {"HSE06": 195.362}, "of_which_Kumagai_Oba_correction_eV": 0.118, "nearest_atoms": ["C 0.00 0.00 1.56", "Si 0.00 0.00 -2.02", "O 0.64 1.21 1.34", "O 0.73 -1.16 1.34", "O -1.36 -0.05 1.34", "O -0.73 1.28 -1.04", "O 1.47 -0.01 -1.04", "O -0.74 -1.27 -1.04", "O 0.87 1.31 -3.02", "O 0.70 -1.41 -3.02", "O -1.57 0.10 -3.02", "O -0.93 1.41 3.51", "O 1.69 0.10 3.51", "O -0.76 -1.51 3.51"], "next_state_found": {"method": "HSE06", "higher_by_eV": {"HSE06": 0.05}, "net_spin_μB": 1, "structure": "One C lies 0.67 Å from a 6-fold site of Al, with 3 O at 1.39 Å. One Si lies on a 6-fold site of Al, with 6 O at 1.77 to 1.87 Å. Those two atoms are 3.14 Å apart. Its largest moments, in μB, are 0.70 on C."}}, {"method": "HSE06", "charge": 0, "stable_for_fermi_levels_eV": [4.73, 5.59], "net_spin_μB": 0, "structure": "One C lies between the sites, with 3 O at 1.48 Å and 1 Al at 2.09 Å. One Si lies on a 6-fold site of Al, with 6 O at 1.76 to 1.87 Å. A 6-fold site of Al is empty, 1.42 Å from the C and 2.47 Å from the Si. Those two atoms are 3.90 Å apart.", "energy_eV": {"HSE06": 200.088}, "of_which_Kumagai_Oba_correction_eV": 0, "nearest_atoms": ["C 0.00 0.00 1.77", "Si 0.00 0.00 -2.12", "O 0.64 1.25 1.30", "O 0.76 -1.18 1.30", "O -1.40 -0.07 1.30", "O -0.73 1.27 -1.15", "O 1.47 0.00 -1.15", "O -0.73 -1.27 -1.15", "O 0.87 1.31 -3.13", "O -1.57 0.10 -3.13", "O 0.70 -1.41 -3.13", "Al 0.00 0.00 3.87", "O -0.99 1.52 3.44", "O 1.81 0.10 3.44", "O -0.82 -1.62 3.44"], "next_state_found": {"method": "HSE06", "higher_by_eV": {"HSE06": 0.16}, "net_spin_μB": 0, "structure": "One C lies 0.62 Å from a 6-fold site of Al, with 3 O at 1.44 to 1.45 Å and 1 Si at 1.82 Å. One Si lies between the sites, with 3 O at 1.61 Å and 1 C at 1.82 Å. A 6-fold site of Al is empty, 3.27 Å from the C and 1.45 Å from the Si. Those two atoms are 1.82 Å apart."}}, {"method": "HSE06", "charge": -1, "stable_for_fermi_levels_eV": [5.59, 5.72], "net_spin_μB": 1, "structure": "One C lies 0.77 Å from a 6-fold site of Al, with 2 O at 1.40 to 1.43 Å and 1 Si at 1.79 Å. One Si lies between the sites, with 3 O at 1.60 to 1.63 Å and 1 C at 1.79 Å. A 6-fold site of Al is empty, 3.36 Å from the C and 1.58 Å from the Si. Those two atoms are 1.79 Å apart. Its largest moments, in μB, are 0.70 on C and 0.10 on O.", "energy_eV": {"HSE06": 205.679}, "of_which_Kumagai_Oba_correction_eV": 0.181, "nearest_atoms": ["C -0.09 -0.20 1.70", "Si 0.04 0.10 -0.06", "O 0.74 -1.30 1.98", "O -1.49 -0.17 1.98", "O -0.70 1.49 -0.36", "O 1.62 0.05 -0.37", "O -0.81 -1.24 -0.44", "O 1.09 1.58 -2.54", "O -1.76 0.25 -2.54", "O 0.82 -1.55 -2.54", "O 0.90 1.86 1.88"], "next_state_found": {"method": "HSE06", "higher_by_eV": {"HSE06": 0.55}, "net_spin_μB": 1, "structure": "One C lies between the sites, with 2 O at 1.45 to 1.49 Å and 1 Al at 2.04 Å. One Si lies on a 6-fold site of Al, with 6 O at 1.75 to 1.87 Å. A 6-fold site of Al is empty, 1.37 Å from the C and 2.46 Å from the Si. Those two atoms are 3.81 Å apart. Its largest moments, in μB, are 0.73 on C."}}, {"method": "HSE06", "charge": -2, "stable_for_fermi_levels_eV": [5.72, 6.0], "net_spin_μB": 0, "structure": "One Al lies between the sites, with 6 O at 1.90 to 1.93 Å. One Si lies on a 6-fold site of Al, with 6 O at 1.75 to 1.88 Å. One C lies 0.30 Å from a 4-fold site of O, with 1 O at 1.27 Å and 2 Al at 1.89 to 1.94 Å. A 6-fold site of Al is empty, 1.89 Å from the Al, 2.44 Å from the Si and 5.41 Å from the C. A 6-fold site of Al is empty, 1.96 Å from the Al, 6.29 Å from the Si and 1.98 Å from the C. The two empty sites are 3.85 Å apart. Of the host's other atoms, these have drawn apart: Al–O from 1.97 to 2.67 Å and Al–O from 1.86 to 2.49 Å.", "energy_eV": {"HSE06": 211.401}, "of_which_Kumagai_Oba_correction_eV": 0.771, "nearest_atoms": ["Al 0.10 0.27 0.19", "Si 0.09 0.28 -4.14", "C -0.36 -1.09 3.51", "O -1.49 -0.85 2.97", "O 0.82 1.54 -3.18", "O 0.82 -1.00 -3.18", "O -1.38 0.27 -3.18", "O -0.78 1.58 -5.16", "O 1.66 0.37 -5.15", "O -0.61 -1.13 -5.17", "Al 0.23 -2.59 2.52", "O -0.83 -1.09 -0.77", "O -0.63 1.77 -0.78", "O 1.75 0.16 -0.77", "O -1.56 0.44 1.11", "O 1.01 1.64 1.18", "O 0.84 -1.24 1.12", "Al 0.15 0.34 4.72", "O -0.67 1.62 3.61", "O 1.68 0.29 3.62", "Al -2.51 -1.03 4.40"], "next_state_found": {"method": "HSE06", "higher_by_eV": {"HSE06": 0.47}, "net_spin_μB": 2, "structure": "One Al lies between the sites, with 5 O at 1.83 to 1.97 Å and 1 C at 1.97 Å. One O lies between the sites, with 1 C at 1.26 Å and 1 Al at 1.76 Å. One Si lies on a 6-fold site of Al, with 6 O at 1.76 to 1.87 Å. One C lies on a 4-fold site of O, with 1 O at 1.26 Å and 3 Al at 1.97 to 2.05 Å. A 6-fold site of Al is empty, 2.05 Å from the Al, 2.12 Å from the O and 6.29 Å from the Si. A 6-fold site of Al is empty, 1.80 Å from the Al, 4.09 Å from the O and 2.44 Å from the Si. The two empty sites are 3.85 Å apart. Its largest moments, in μB, are 1.00 on C and 0.47 on O."}}, {"method": "HSE06", "charge": -3, "stable_for_fermi_levels_eV": [6.0, 7.06], "net_spin_μB": 1, "structure": "One O lies between the sites, with 1 C at 1.33 Å and 1 Al at 1.71 Å. One C lies 0.34 Å from a 4-fold site of O, with 1 O at 1.33 Å, 1 Si at 1.81 Å and 2 Al at 2.01 to 2.05 Å. One Si lies 0.35 Å from a 6-fold site of Al, with 3 O at 1.64 to 1.76 Å and 1 C at 1.81 Å. A 6-fold site of Al is empty, 4.75 Å from the O, 4.16 Å from the C and 2.89 Å from the Si. Its largest moments, in μB, are 0.54 on C and 0.21 on O.", "energy_eV": {"HSE06": 217.399}, "of_which_Kumagai_Oba_correction_eV": 1.554, "nearest_atoms": ["O 1.95 0.25 -0.37", "C 1.15 -0.73 0.04", "Si -0.51 -0.42 -0.60", "O -0.86 1.05 0.02", "Al 2.29 1.16 1.03", "O -1.19 -1.85 0.09", "O -1.63 -0.50 -1.96", "O -3.60 2.39 0.05", "Al 2.15 -1.83 1.40", "O -3.38 -0.77 0.05", "Al 2.13 -1.95 -1.29", "O -1.77 -0.43 2.38", "O -4.11 0.87 2.40", "O -1.79 2.24 2.39", "O 0.47 0.82 -2.19", "O 3.15 -0.56 -2.16", "O 4.01 1.12 0.17", "O 1.26 2.47 0.18", "O 0.56 -1.82 -2.22", "Al -2.57 0.90 3.38", "O 1.43 -3.24 0.08", "Al 2.18 0.87 -2.85", "Al -4.78 2.17 1.40"], "next_state_found": {"method": "HSE06", "higher_by_eV": {"HSE06": 0.12}, "net_spin_μB": 1, "structure": "One O lies between the sites, with 1 C at 1.36 Å, 2 Al at 1.75 to 1.95 Å and 2 O at 2.23 Å. One C lies 0.33 Å from a 4-fold site of O, with 1 O at 1.36 Å, 1 Si at 1.81 Å and 2 Al at 1.89 to 2.22 Å. One Si lies on a 6-fold site of Al, with 5 O at 1.73 to 2.17 Å and 1 C at 1.81 Å. A 6-fold site of Al is empty, 1.99 Å from the O, 2.04 Å from the C and 2.47 Å from the Si. Its largest moments, in μB, are 0.66 on C and 0.15 on O."}}, {"method": "HSE06", "charge": -4, "stable_for_fermi_levels_eV": [7.06, 8.11], "net_spin_μB": 0, "structure": "One O lies between the sites, with 1 C at 1.49 Å, 3 Al at 1.82 to 2.04 Å and 2 O at 2.15 to 2.26 Å. One C lies on a 4-fold site of O, with 1 O at 1.49 Å, 1 Si at 1.79 Å and 2 Al at 1.87 to 1.89 Å. One Si lies 0.30 Å from a 6-fold site of Al, with 5 O at 1.73 to 2.19 Å and 1 C at 1.79 Å. A 6-fold site of Al is empty, 1.89 Å from the O, 2.18 Å from the C and 2.38 Å from the Si. Of the host's other atoms, these have drawn together: Al–Al from 3.50 to 2.86 Å. Of the host's other atoms, these have drawn apart: Al–O from 1.97 to 2.65 Å and Al–O from 1.97 to 2.61 Å.", "energy_eV": {"HSE06": 224.454}, "of_which_Kumagai_Oba_correction_eV": 2.806, "nearest_atoms": ["O 1.07 0.30 0.56", "C 0.09 0.84 -0.43", "Si -0.64 -0.58 -1.25", "O -2.16 -0.64 -0.41", "O 0.14 -1.87 -0.37", "Al 1.56 0.73 2.26", "Al 1.88 0.77 -1.05", "O -1.24 -1.96 -2.36", "Al -0.64 2.17 0.66", "O -1.49 0.77 -2.39", "O -1.54 -2.05 2.02", "Al 1.56 -1.67 0.70", "O -1.30 1.12 2.04", "O 1.21 -0.94 2.30", "O 1.19 -0.48 -2.44", "O 2.93 -0.69 -0.27", "O 0.89 2.36 2.00"]}, {"method": "HSE06", "charge": -5, "stable_for_fermi_levels_eV": null, "net_spin_μB": 1, "structure": "One C lies 0.88 Å from a 4-fold site of O, with 1 O at 1.47 Å, 1 Si at 1.84 Å and 3 Al at 1.87 to 2.11 Å. One Si lies 0.60 Å from a 6-fold site of Al, with 3 O at 1.69 to 1.92 Å and 1 C at 1.84 Å. A 6-fold site of Al is empty, 4.59 Å from the C and 3.17 Å from the Si. Those two atoms are 1.84 Å apart. Of the host's other atoms, these have drawn apart: Al–O from 1.97 to 2.76 Å and Al–O from 1.97 to 2.59 Å. Its largest moments, in μB, are 0.47 on Si and 0.12 on O.", "energy_eV": {"HSE06": 233.504}, "of_which_Kumagai_Oba_correction_eV": 4.143}, {"method": "HSE06", "charge": -6, "stable_for_fermi_levels_eV": null, "net_spin_μB": 0, "structure": "One C lies 0.93 Å from a 4-fold site of O, with 1 O at 1.47 Å, 1 Si at 1.85 Å and 3 Al at 1.88 to 2.08 Å. One Si lies 0.59 Å from a 6-fold site of Al, with 2 O at 1.70 to 1.83 Å and 1 C at 1.85 Å. A 6-fold site of Al is empty, 4.53 Å from the C and 3.11 Å from the Si. Those two atoms are 1.85 Å apart. Of the host's other atoms, these have drawn apart: Al–O from 1.97 to 2.86 Å, Al–O from 1.97 to 2.71 Å, Al–O from 1.97 to 2.89 Å, Al–O from 1.97 to 2.74 Å and Al–O from 1.97 to 2.58 Å, and 1 more pairs.", "energy_eV": {"HSE06": 241.047}, "of_which_Kumagai_Oba_correction_eV": 5.666}], "search": {"charges_tried": [-8, -7, -6, -5, -4, -3, -2, -1, 0, 1, 2, 3, 4, 5, 6], "r2SCAN_relaxations_in_the_small_cell": 1029, "r2SCAN_relaxations_in_the_main_cell": 101, "HSE06_relaxations": 46}, "host_crystal": {"lattice": "relaxed in r²SCAN", "primitive_cell_Å": ["-4.7587 0.0000 0.0000", "2.3794 -4.1212 0.0000", "-2.3794 1.3737 4.3315"], "atoms_Å": ["Al -4.7587 0.0000 1.9243", "Al 0.0000 -2.7474 2.4072", "Al -2.3794 -1.3737 0.2415", "Al -2.3794 -1.3737 4.0901", "O -3.3008 0.0000 3.2487", "O -1.4579 -2.7474 1.0829", "O -3.1083 -2.8586 3.2487", "O -1.6504 0.1112 1.0829", "O -0.7289 -1.2626 3.2487", "O -4.0298 -1.4849 1.0829"], "static_permittivity_in_r2SCAN_xx_yy_zz": [9.3, 9.3, 11.3], "supercells": {"small": {"atoms": 80, "nearest_image_Å": 9.5}, "main": {"atoms": 190, "nearest_image_Å": 12.7, "matrix": [[-2, -3, -1], [0, 2, -1], [3, 0, -1]], "k_point": [0.23, -0.23, -0.25]}, "large": {"atoms": 380, "nearest_image_Å": 16.1}}}, "notes_on_the_results": {"notes_with_values_in_HSE06_unless_they_name_another_method": ["C_Al–Si_Al(-2) has rearranged so that the C lies 0.30 Å from a site of O, so its binding and levels aren't those of a plain pair on nearest sites.", "C_Al–Si_Al(-2) has more of the host's atoms off their sites than at +2, so its further carriers may be held by the rearranged host as much as by the defect.", "C_Al–Si_Al(-3) has rearranged so that the C lies 0.34 Å from a site of O, so its binding and levels aren't those of a plain pair on nearest sites.", "C_Al–Si_Al(-3) has more of the host's atoms off their sites than at +2, so its further carriers may be held by the rearranged host as much as by the defect.", "C_Al–Si_Al(-4) is metastable: in r²SCAN the same atoms are 1.23 eV lower as another defect, which isn't counted and wasn't itself searched. There: One O lies between the sites, with 1 C at 1.45 Å and 2 Al at 1.73 to 1.88 Å. One Al lies between the sites, with 5 O at 1.95 to 1.98 Å and 1 C at 1.96 Å. One C lies on a 4-fold site of O, with 1 O at 1.45 Å, 1 Si at 1.79 Å and 3 Al at 1.96 to 2.21 Å. One Si lies 0.32 Å from a 6-fold site of Al, with 4 O at 1.66 to 1.98 Å and 1 C at 1.79 Å. A 6-fold site of Al is empty, 2.21 Å from the O, 1.84 Å from the Al and 1.77 Å from the C. A 6-fold site of Al is empty, 4.35 Å from the O, 2.01 Å from the Al and 3.54 Å from the C. The two empty sites are 3.85 Å apart.", "C_Al–Si_Al(-4) is metastable: in HSE06 the same atoms are 0.99 eV lower as another defect, which isn't counted and wasn't itself searched. There: One O lies between the sites, with 1 C at 1.45 Å and 2 Al at 1.72 to 1.88 Å. One C lies on a 4-fold site of O, with 1 O at 1.45 Å, 1 Si at 1.80 Å and 3 Al at 1.95 to 2.18 Å. One Si lies on a 6-fold site of Al, with 3 O at 1.65 to 1.83 Å and 1 C at 1.80 Å. A 6-fold site of Al is empty, 4.89 Å from the O, 4.29 Å from the C and 2.95 Å from the Si.", "C_Al–Si_Al(-4) has rearranged so that the C lies 0.29 Å from a site of O, so its binding and levels aren't those of a plain pair on nearest sites.", "C_Al–Si_Al(-4) has more of the host's atoms off their sites than at +2, so its further carriers may be held by the rearranged host as much as by the defect.", "C_Al–Si_Al(-4) has a charge correction of 2.8 eV, so its energy is less sure.", "C_Al–Si_Al(-6) has a state in which atoms of the host have left their sites, which isn't counted, whether the host or a guest holds the further electrons. It would lie under the more positive charges for a Fermi level above 7.74 eV.", "C_Al–Si_Al(-4) has a state in which atoms of the host have left their sites, which isn't counted, whether the host or a guest holds the further electrons. It would lie under the more positive charges for a Fermi level above 6.20 eV. The state that is given lies 0.86 eV above it.", "C_Al–Si_Al(-3) has a state in which atoms of the host have left their sites, which isn't counted, whether the host or a guest holds the further electrons. It would lie under the more positive charges for a Fermi level above 5.70 eV. The state that is given lies 0.32 eV above it.", "C_Al(-2) has more of the host's atoms off their sites than at +1, so its further carriers may be held by the rearranged host as much as by the defect.", "C_Al(-3) has another spin within 0.1 eV, so its spin is undecided.", "C_Al(-3) has more of the host's atoms off their sites than at +1, so its further carriers may be held by the rearranged host as much as by the defect.", "C_Al(-5) has a state in which atoms of the host have left their sites, which isn't counted, whether the host or a guest holds the further electrons. It would lie under the more positive charges for a Fermi level above 6.60 eV.", "C_Al(-4) has a state in which atoms of the host have left their sites, which isn't counted, whether the host or a guest holds the further electrons. It would lie under the more positive charges for a Fermi level above 6.11 eV.", "Si_Al(-2) has more electrons than such parts usually hold, near the conduction band, so some may be the host's own.", "Si_Al(-3) has more electrons than such parts usually hold, near the conduction band, so some may be the host's own."]}, "run_times": ["search of many r²SCAN relaxations, four at a time, in the small cell, 19 runs (80 atoms): 415 to 2,705 s each on 16 vCPUs (AMD EPYC).", "r²SCAN relaxation, in the main cell, 103 runs: 32 to 297 s each on 8 vCPUs (AMD EPYC, Intel Xeon).", "HSE06 band edges, in the primitive cell (10 atoms): 9 s on 32 vCPUs (AMD EPYC).", "r²SCAN band edges, in the primitive cell, 2 runs (10 atoms): 8 to 29 s each on 32 vCPUs (AMD EPYC).", "HSE06 relaxation, in the main cell, 47 runs: 5 to 16 s each on one H100.", "r²SCAN relaxation, in the large cell: 32 s on 32 vCPUs (AMD EPYC).", "r²SCAN relaxation, in the large cell, 9 runs: 6 to 11 s each on one H100.", "PBE0 relaxation, in the main cell, 10 runs: 5 to 11 s each on one H100.", "PBE0 band edges, in the primitive cell (10 atoms): 10 s on 32 vCPUs (AMD EPYC)."]}